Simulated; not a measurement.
{"formula": "Sr3CrSb2O9", "space_group": "P-3m1", "property": "phonon spectrum", "method": {"name": "harmonic phonons by finite displacements in r²SCAN+U", "program": "Our DFT code for the forces and phonopy 4.13 for the interpolation, with our own scripts for the force constants and sums", "known_error": "In our tests of r²SCAN, 11 of 136 crystals with a measured structure had an imaginary mode, and in 7 crystals whose lowest mode was at 20i to 73i cm⁻¹, VASP's lay within 9 cm⁻¹ of it."}, "notes": ["The force constants are from frozen waves at 4 distinct wavevectors, on a superlattice that is at least 11 Å across.", "The electrons are smeared by 0.15 eV, which weakens any anomaly that comes from the Fermi surface.", "The zone's boundary is listed only where a wave doubles the cell.", "r²SCAN can invent an imaginary mode in a magnetic metal: in our test it gave a stable ferromagnet (hcp Co) a large one, in two programs.", "The k-points can move a metal's low modes far: in our tests a denser mesh raised one by half in one metal, and made a large imaginary one real in another.", "The dispersion's lines are in the reciprocal axes of the conventional cell, and run from Γ up to the wave that doubles the primitive cell. A point with * is interpolated, which is least sure for the lowest branches, and can make a real mode imaginary.", "A negative frequency is an imaginary one.", "The values leave out spin–orbit coupling.", "The remaining notes are on the crystal's structure and ground state.", "r²SCAN+U can choose the wrong magnetic order, or give one to a crystal that really has none."], "caution": "Some of these results are doubtful; see the notes after them.", "values": {"has_imaginary_modes": true, "most_imaginary_frequency_cm-1": -137, "most_imaginary_at": "A", "highest_frequency_cm-1": 699, "optical_frequencies_at_gamma_cm-1": [9, 18, 38, 38, 53, 53, 87, 96, 96, 98, 98, 108, 113, 113, 114, 215, 215, 215, 250, 269, 269, 270, 270, 270, 303, 318, 318, 341, 341, 356, 356, 386, 394, 438, 550, 550, 600, 604, 604, 612, 612, 689], "frequencies_at_zone_boundary_cm-1": {"A": [-137, -137, -134, 75, 75, 75, 75, 96, 107, 107, 115, 122, 122, 126, 127, 127, 150, 163, 171, 188, 237, 237, 250, 250, 287, 287, 299, 299, 328, 332, 332, 357, 365, 365, 366, 370, 488, 543, 543, 562, 594, 594, 616, 616, 699], "M": [-117, 71, 81, 90, 91, 94, 95, 99, 108, 115, 124, 137, 138, 144, 156, 160, 164, 175, 181, 219, 234, 235, 246, 255, 269, 273, 284, 300, 301, 316, 318, 352, 372, 378, 378, 396, 433, 436, 541, 582, 598, 612, 615, 616, 686], "L": [46, 54, 74, 83, 91, 93, 93, 99, 100, 106, 124, 130, 133, 146, 147, 152, 156, 179, 199, 231, 234, 246, 257, 260, 264, 265, 270, 293, 294, 314, 328, 337, 344, 354, 378, 410, 418, 434, 546, 586, 604, 606, 611, 611, 685]}, "dispersion_cm-1": {"(ζ, 0, 0)": {"ζ = 0": [0, 0, 0, 9, 18, 38, 38, 53, 53, 87, 96, 96, 98, 98, 108, 113, 113, 114, 215, 215, 215, 250, 269, 269, 270, 270, 271, 303, 318, 318, 341, 341, 356, 356, 386, 394, 438, 550, 550, 600, 604, 604, 612, 612, 689], "ζ = 1/4*": [-100, 60, 60, 70, 79, 91, 95, 95, 97, 99, 101, 108, 115, 120, 124, 124, 147, 148, 203, 215, 229, 237, 238, 258, 278, 280, 289, 297, 308, 322, 334, 343, 355, 367, 391, 403, 427, 498, 546, 589, 600, 602, 614, 616, 690], "ζ = 1/2": [-117, 71, 81, 90, 91, 94, 95, 99, 108, 115, 124, 137, 138, 144, 156, 160, 164, 175, 181, 219, 234, 235, 246, 255, 269, 273, 284, 300, 301, 316, 318, 352, 372, 378, 378, 396, 433, 436, 541, 582, 598, 612, 615, 616, 686]}, "(ζ, ζ, 0)": {"ζ = 0": [0, 0, 0, 9, 18, 38, 38, 53, 53, 87, 96, 96, 98, 98, 108, 113, 113, 114, 215, 215, 215, 250, 269, 269, 270, 270, 271, 303, 318, 318, 341, 341, 356, 356, 386, 394, 438, 550, 550, 600, 604, 604, 612, 612, 689], "ζ = 1/3*": [47, 62, 62, 73, 86, 91, 91, 99, 99, 107, 115, 115, 155, 155, 155, 169, 169, 190, 215, 221, 221, 234, 243, 243, 266, 266, 270, 314, 323, 323, 340, 340, 352, 363, 363, 404, 429, 429, 533, 595, 595, 615, 615, 617, 682], "ζ = 1/2": [-117, 71, 81, 90, 91, 94, 95, 99, 108, 115, 124, 137, 138, 144, 156, 160, 164, 175, 181, 219, 234, 235, 246, 255, 269, 273, 284, 300, 301, 316, 318, 352, 372, 378, 378, 396, 433, 436, 541, 582, 598, 612, 615, 616, 686]}, "(0, 0, ζ)": {"ζ = 0": [0, 0, 0, 9, 18, 38, 38, 53, 53, 87, 96, 96, 98, 98, 108, 113, 113, 114, 215, 215, 215, 250, 269, 269, 270, 270, 271, 303, 318, 318, 341, 341, 356, 356, 386, 394, 438, 550, 550, 600, 604, 604, 612, 612, 689], "ζ = 1/4*": [-114, -111, -111, 46, 46, 77, 89, 89, 95, 103, 103, 112, 115, 115, 117, 117, 127, 129, 207, 215, 225, 225, 259, 259, 274, 274, 303, 319, 319, 319, 330, 330, 362, 362, 370, 397, 460, 546, 546, 584, 598, 598, 615, 615, 695], "ζ = 1/2": [-137, -137, -134, 75, 75, 75, 75, 96, 107, 107, 115, 122, 122, 126, 127, 127, 150, 163, 171, 188, 237, 237, 250, 250, 287, 287, 299, 299, 328, 332, 332, 357, 365, 365, 366, 370, 488, 543, 543, 562, 594, 594, 616, 616, 699]}}, "density_of_states": {"bin_width_cm-1": 40, "percent_of_modes": [0, 4, 18, 10, 6, 5, 10, 9, 7, 5, 5, 1, 0, 2, 4, 7, 0, 2], "percent_imaginary": 2.8}, "mean_frequency_cm-1": null, "zero_point_energy_meV_per_atom": null, "vibrational_entropy_J_per_K_mol_atoms": null, "isochoric_heat_capacity_J_per_K_mol_atoms": null}, "structure": {"cell": {"a": 5.681, "c": 6.974}, "sites": [["Sr", "1a", 0, 0, 0], ["Sr", "2d", "1/3", "2/3", 0.3426], ["Cr", "1b", 0, 0, 0.5], ["Sb", "2d", "1/3", "2/3", 0.8247], ["O", "3e", 0.5, 0, 0], ["O", "6i", 0.1665, 0.8335, 0.6667]], "relaxed_in": "r²SCAN+U (U = 1 eV on Cr)", "starting_structure": "a calculated one from the Alexandria database"}, "ground_state": {"method": "r²SCAN+U", "program": "our DFT code", "energy_above_hull_meV_per_atom": 93, "magnetic_order": "ferromagnetic"}, "notes_on_the_results": {"notes": ["The imaginary modes weren't calculated again with more k-points, although too few can make one where the bands are steep.", "There are imaginary modes at 2 of the 4 wavevectors that were calculated. The lowest calculated mode is 137i cm⁻¹ at A. It has 100% of its kinetic energy on O. O moves furthest. So the crystal, as calculated, would distort at 0 K, unless zero-point motion prevents it. Heat can make such a structure stable, which harmonic phonons can't show.", "The sums over the modes don't count as values, since they need every mode to be real. With every imaginary mode, which is 2.8% of all, taken as a real one of the same size, the sums over the zone give a mean frequency of 276 cm⁻¹, a zero-point energy of 51.4 meV per atom, and at 298 K an entropy of 25.8 and a heat capacity of 20.9 J/(K·mol of atoms). The lowest gap in the spectrum runs from 550 to 562 cm⁻¹.", "It's calculated as a metal, without LO–TO splitting, so if the real crystal has a gap, the top of each band of modes may be too low.", "The forces are those of its calculated ferromagnetic order at 0 K.", "The remaining notes are on the crystal's structure and ground state.", "The ground state's Fermi level lies about 1.4 eV above a gap of about 0.6 eV, with 1 electron between them for every 15 atoms.", "The crystal comes out as a metal with its U, which suits insulators: a U favours moments, and an order of charges or orbitals that would open a gap can be missed."]}, "run_times": {"this_property": ["Our DFT code, r²SCAN+U single point, 53 runs (spin-polarised): from 9 s (15 atoms, 288 k-points) to 4.3 min (30 atoms, 144 k-points) on 16 vCPUs, summing to 1.7 h.", "phonopy, phonon spectrum and thermal properties from given force constants (15 atoms): 2 s on 4 vCPUs (AMD EPYC).", "phonopy, phonon density of states from given force constants (15 atoms): 2 s on 4 vCPUs (AMD EPYC).", "phonopy, phonon dispersion from given force constants (15 atoms): 2 s on 4 vCPUs (AMD EPYC).", "Together these used 27 vCPU-hours."]}}